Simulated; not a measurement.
{"formula": "Mn4NiIrAl2", "space_group": "P-4m2", "property": "relaxed structure and formation energy", "method": {"name": "r²SCAN", "program": "dft", "known_error": "On magnetic metals in our tests, it missed measured formation enthalpies by 0.08 eV per atom and volumes by 2% on average. Its competing phases and elements may have used any of our builds. Put on one zero, their energies agreed within 0.13 meV per atom in nine of ten, but about one magnetic run in fifty ended in another state."}, "notes": ["A learned potential took the relaxation's first steps, and DFT finished it. No distortion of lower symmetry was looked for, except any that an order of spins or orbitals brings, so the crystal may be unstable against one.", "The values with spin–orbit coupling rest on a further run, with no atom moved and the spins started along c. All the others leave it out.", "The hull is built from a list of measured and predicted phases of these elements, in the same method. Most of those were relaxed by a learned potential and then loosely by DFT, which in a few left the potential's cell as it was.", "In our tests the cohesive energies of 22 transition metals missed by 0.4 eV per atom on average, and a compound carries its elements' errors in proportion.", "The states at the Fermi level are averaged over about 0.1 eV.", "A label such as Mn1 counts that element's sites, in the structure's order.", "Our list of phases has no other structure of this formula, so none was compared.", "A non-collinear magnetic order, of which none was calculated, may be lower.", "r²SCAN can give a metal moments that are too large, or that the real one lacks, and can choose the wrong order.", "r²SCAN's large moments on Mn made several metals' volumes over 5% too large in our tests."], "structure": {"cell": {"a": 4.303, "c": 5.764}, "sites": [["Mn", "1a", 0, 0, 0], ["Mn", "1c", 0.5, 0.5, 0.5], ["Mn", "2g", 0, 0.5, 0.2352], ["Ni", "1b", 0.5, 0.5, 0], ["Ir", "1d", 0, 0, 0.5], ["Al", "2g", 0, 0.5, 0.7555]], "relaxed_in": "r²SCAN", "before_relaxation": {"source": "a calculated one from the Open Quantum Materials Database", "space_group": "P-4m2", "cell": {"a": 4.124, "c": 5.881}, "sites": [["Mn", "1a", 0, 0, 0], ["Mn", "1c", 0.5, 0.5, 0.5], ["Mn", "2g", 0, 0.5, 0.2349], ["Ni", "1b", 0.5, 0.5, 0], ["Ir", "1d", 0, 0, 0.5], ["Al", "2g", 0, 0.5, 0.759]]}}, "values": {"formation_energy_eV_per_atom": -0.431, "energy_above_hull_meV_per_atom": 18, "cohesive_energy_eV_per_atom": 4.42, "band_gap_eV": 0.0, "states_at_fermi_level_per_eV_per_atom": 0.45, "unenhanced_sommerfeld_coefficient_mJ_per_K2_per_mol_of_atoms": 1.05, "density_g_per_cm3": 8.16, "volume_Å3_per_atom": 13.34, "magnetic_order": "ferrimagnetic", "kind_of_order_is_decided_in_this_method": true, "net_moment_μB_per_formula_unit": 1.4, "formation_energy_with_spin_orbit_eV_per_atom": -0.428, "band_gap_with_spin_orbit_eV": 0.0, "states_at_fermi_level_with_spin_orbit_per_eV_per_atom": 0.45, "dimensions_of_bonding": 3, "is_polar": false, "nearest_neighbours_Å": {"Mn–Mn": 2.54, "Mn–Ni": 2.54, "Mn–Al": 2.57, "Ir–Al": 2.61}, "neighbours": {"Mn1": "4 Mn at 2.54 Å, 4 Al at 2.57 Å and 2 Ir at 2.88 Å", "Mn2": "4 Al at 2.61 Å, 4 Mn at 2.64 Å, 2 Ni at 2.88 Å and 4 Ir at 3.04 Å", "Mn3": "4 Mn (2 at 2.54 and 2 at 2.64 Å), 2 Ni at 2.54 Å, 2 Ir at 2.64 Å and 6 Al (1 at 2.76, 1 at 3.00 and 4 at 3.04 Å)", "Ni": "6 Mn (4 at 2.54 and 2 at 2.88 Å) and 4 Al at 2.57 Å", "Ir": "4 Al at 2.61 Å and 10 Mn (4 at 2.64, 2 at 2.88 and 4 at 3.04 Å)", "Al": "10 Mn at 2.57 to 3.04 Å, 2 Ni at 2.57 Å and 2 Ir at 2.61 Å"}, "lowest_mixture_of_other_formulas": [{"formula": "Mn2NiAl", "space_group": "P4/nmm", "share_of_atoms": 0.5, "formation_energy_eV_per_atom": -0.346, "structure_is_from": "our own calculations"}, {"formula": "Mn3Ir", "space_group": "Pm-3m", "share_of_atoms": 0.25, "formation_energy_eV_per_atom": -0.363, "structure_is_by_analogy": true}, {"formula": "MnIr2Al4", "space_group": "R-3m", "share_of_atoms": 0.219, "formation_energy_eV_per_atom": -0.848, "structure_is_from": "Alexandria"}, {"formula": "Mn", "share_of_atoms": 0.031}], "energy_above_that_mixture_meV_per_atom": 18}, "notes_on_the_results": {"notes": ["The formation energy is relative to antiferromagnetic δ-Mn (lower in r²SCAN than its usual form), ferromagnetic fcc Ni, fcc Ir and fcc Al."]}, "run_times": {"relaxation_and_ground_state": ["The learned potential PET-OMat, first guess at the structure, which DFT may not use (8 atoms): 11 s on 4 vCPUs (Intel Xeon).", "r²SCAN single point, 11 runs (8 atoms, spin-polarised): from 13 s (96 k-points) to 41 s (768 k-points) on 4 vCPUs, summing to 3.6 min.", "r²SCAN single point, 7 runs (16 atoms, spin-polarised): from 11 s (196 k-points, light settings) to 33 s (200 k-points, light settings) on 16 vCPUs, summing to 1.9 min.", "r²SCAN relaxation, 6 runs (spin-polarised): from 10 s (8 atoms, 360 k-points, 6 steps) to 26 s (8 atoms, 360 k-points, 10 steps) on 16 vCPUs, summing to 1.8 min.", "r²SCAN single point with band energies (8 atoms, 768 k-points, bands at 207 k-points, spin-polarised): 15 s on 16 vCPUs (AMD EPYC).", "r²SCAN single point with density of states (8 atoms, 245 k-points, 1,960-point k-mesh for the density of states, spin-polarised): 9 s on 16 vCPUs (AMD EPYC).", "r²SCAN+SOC single point with density of states (8 atoms, 245 k-points, 1,960-point k-mesh for the density of states): 20 s on 16 vCPUs (AMD EPYC).", "Together these used 87 vCPU-minutes."]}}